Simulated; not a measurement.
{"material": "amorphous SiO₂/largely crystalline HfO₂ with an oxide layer of 75% Al and 25% Ac", "family": "dipole layers between amorphous silica and largely crystalline hafnia", "design": {"dopant": "Ac", "codopant": "Al", "share": 75}, "added_cations_1e14_per_cm2": {"Ac": 1.81, "Al": 5.44}, "method": "Learned potentials made this structure. NEP89 quenched the two films, and PET-MAD relaxed them, and then, with every mass set to 25 u, melted the middle of the stack at 5000 K, held it at 3200 K for 4.5 ps, cooled it to 1400 K in 9 ps and then to 100 K, and relaxed it. r²SCAN at 500 eV (PAW, Γ point, dipole correction) then relaxed it for up to 12 steps, towards 0.12 eV/Å. Atoms tagged 0 stayed where the potentials put them, and those tagged 2 moved as one body. The undoped stacks' and crystalline oxides' values were calculated beforehand in the DFT code, with the same PAW files. A threshold shift is the vacuum step of a blank, which is the same stack with a layer of HfO₂, less this stack's.", "check_against_measurements": "This method missed its check: for six elements, differences between mean shifts were 0.32 V off, where 0.25 was allowed and predicting no change gives 0.44. That supports a large change's direction, and not its size. The other quantities are unchecked. No measured shift was compared for Ac. Measured with Al alone, in other stacks: +40 mV for each 10¹⁴/cm² (Suarez-Segovia et al., IEEE Electron Device Letters), and +0.12 V for 0.56 nm of its oxide (Zheng et al., IEEE Transactions on Electron Devices, 2022).", "limits": "There is no silicon channel, gate metal or fixed charge, and the layer was put at the interface by hand. The potentials have no explicit long-range electrostatics. PET-MAD's energies favour large dipoles more than r²SCAN's do, so it probably exaggerates differences between layers. The slab's free faces can set its gap. The melt's height is fixed by an assumed volume for each oxide, which the added thickness mostly repeats.", "note": "This is one small glass. Its step scatters from glass to glass by 0.6 to 1.2 V, depending on the layer, so only the mean of many is a prediction. A state's shares are as the DFT code divides it among the atoms, and another division would give other shares.", "zero_of_the_shifts": "The blank only adds HfO₂ to HfO₂, which should shift nothing, yet its vacuum step lies 0.26 ± 0.05 V from that of the stack with no layer, for an unknown cause. So the zero of these shifts is unsure by about that much, and those from the blank were mostly more negative than the measured ones. This layer's mean shift is negative from the blank and positive from the stack with no layer, so the calculation doesn't show which way it moves a threshold.", "threshold_shift_of_all_cells_V": {"mean": -0.082, "standard_error": 0.082, "cells": 128, "mean_from_the_stack_with_no_layer": 0.183}, "r2SCAN": {"vacuum_step_hafnia_less_silica_eV": -0.08, "slab_gap_eV": 4.119, "highest_filled_state_shares": {"Si": 0.0, "O": 0.95, "Hf": 0.02, "Al": 0.02, "Ac": 0.01}, "lowest_empty_state_shares": {"Si": 0.0, "O": 0.42, "Hf": 0.57, "Al": 0.0, "Ac": 0.01}, "threshold_shift_V": -0.316, "largest_force_left_eV_per_angstrom": 0.108, "dopants": {"Ac": {"effective_coordination_number": 5.99, "oxygen_bond_angstrom": 2.59, "share_of_its_oxygens_on_Si": 0.17, "share_of_its_oxygens_on_Hf": 0.92}, "Al": {"effective_coordination_number": 4.06, "oxygen_bond_angstrom": 1.782, "share_of_its_oxygens_on_Si": 0.37, "share_of_its_oxygens_on_Hf": 0.68}}, "Si_O_Si_bridges": 42, "oxygens_on_one_Si": 12, "O_O_bonds": 0}, "structure_from_the_learned_potentials": {"cell_angstrom": [10.5, 10.5, 30.0], "elements": "Si O O Si Si Si Si O O Si Si O Si O O O O O O Si O O Si O O O O Si O Si O Si O O O O O O Si O O O Si O Si O Si Si O Si O Si Si O O Si O O O O O O O Si O Si O O O O O O O O O O Hf O O O O O O Hf Hf O Hf Hf Hf Hf O Hf O O Hf Hf Hf O O O O O O Hf Hf O O O O O O O Hf O O Hf O O O O O Hf O Hf O O O O O O O Hf O Hf O Hf Hf O O O Hf O Hf Hf O Al O Al O O O O O Al Al Al O Ac Al O O Ac O O", "tags": "11100111110010101000110110011010100010101011100001110010100110110111010111121121121111111211121121112122112111212211122121112212122112112111221111111111111111111111", "positions_angstrom": [[3.39, 2.638, 16.134], [4.484, 4.837, 10.631], [10.192, 9.627, 12.283], [3.596, 3.694, 6.693], [5.059, 10.08, 8.513], [7.274, 7.048, 11.143], [2.389, 6.984, 12.187], [7.901, 3.612, 10.773], [2.175, 2.48, 13.01], [1.417, 1.709, 14.25], [6.963, 6.134, 8.28], [6.933, 4.547, 8.571], [10.072, 0.419, 11.237], [4.485, 0.013, 5.302], [5.775, 4.636, 12.988], [4.47, 0.942, 7.817], [5.919, 9.995, 15.582], [0.477, 1.61, 7.96], [4.698, 9.013, 7.365], [1.615, 8.083, 7.152], [3.58, 6.059, 12.893], [10.263, 5.864, 9.412], [4.222, 6.594, 6.646], [10.361, 4.242, 11.438], [8.187, 5.878, 11.922], [10.227, 4.294, 7.302], [6.672, 10.283, 8.679], [4.085, 9.501, 11.495], [3.23, 0.309, 11.841], [5.058, 1.201, 6.299], [5.211, 9.412, 12.624], [3.952, 9.093, 5.901], [9.846, 10.399, 9.734], [4.401, 7.62, 5.365], [2.312, 8.982, 5.943], [0.42, 6.954, 7.079], [0.209, 9.187, 15.44], [8.428, 6.353, 7.578], [4.312, 3.438, 9.792], [5.656, 6.439, 7.388], [8.869, 1.304, 11.85], [4.059, 3.789, 8.24], [2.414, 1.657, 11.624], [3.213, 2.564, 10.568], [7.145, 3.211, 9.432], [4.502, 2.638, 5.849], [7.608, 0.792, 7.78], [0.862, 3.185, 7.777], [8.03, 2.126, 8.652], [8.897, 8.837, 12.871], [1.841, 2.526, 15.606], [0.777, 4.927, 10.269], [9.959, 5.845, 7.818], [2.048, 3.235, 6.677], [8.002, 8.386, 11.581], [10.395, 0.1, 8.214], [7.074, 7.044, 9.581], [1.39, 3.783, 9.204], [3.802, 5.15, 6.044], [4.555, 9.674, 9.958], [1.5, 7.626, 13.355], [8.996, 0.065, 7.351], [8.362, 8.691, 16.245], [4.866, 5.544, 12.028], [0.916, 9.347, 7.953], [8.809, 4.323, 11.845], [5.709, 2.616, 9.865], [3.131, 8.184, 11.408], [6.688, 1.162, 6.464], [1.745, 5.948, 11.083], [2.917, 7.122, 7.561], [6.383, 7.52, 14.55], [2.586, 8.456, 18.124], [2.212, 0.487, 17.752], [1.99, 0.228, 14.237], [6.852, 0.195, 24.698], [5.606, 5.036, 19.848], [9.012, 3.571, 17.313], [8.782, 5.971, 23.057], [8.796, 5.821, 15.773], [4.076, 3.813, 15.235], [10.046, 3.931, 22.316], [7.245, 4.094, 19.27], [8.407, 1.731, 13.739], [8.483, 8.217, 19.142], [6.251, 6.025, 21.655], [8.28, 1.966, 18.347], [7.383, 4.832, 17.337], [0.29, 2.272, 21.271], [5.379, 5.771, 23.567], [9.212, 7.377, 20.891], [5.708, 2.168, 21.723], [4.663, 3.131, 20.198], [3.692, 9.363, 23.525], [6.038, 10.207, 19.866], [10.448, 5.879, 21.695], [7.718, 7.549, 22.351], [7.902, 6.622, 18.14], [9.536, 9.901, 19.965], [4.285, 1.296, 15.971], [6.764, 4.773, 24.541], [5.089, 8.171, 17.164], [0.484, 7.472, 22.821], [5.612, 9.814, 23.507], [0.763, 9.849, 18.752], [5.429, 5.453, 17.908], [7.526, 2.638, 22.608], [6.919, 8.469, 20.573], [3.51, 7.808, 21.124], [3.559, 5.435, 19.882], [2.104, 2.434, 22.442], [10.245, 8.189, 17.985], [2.856, 0.506, 22.27], [6.177, 7.842, 23.677], [4.716, 0.256, 18.389], [7.679, 6.03, 14.17], [1.083, 8.486, 20.285], [6.497, 0.227, 21.89], [4.738, 4.058, 22.544], [9.81, 0.52, 17.63], [3.625, 6.503, 24.069], [3.016, 4.072, 21.425], [6.377, 2.149, 14.287], [10.103, 7.329, 16.154], [8.66, 9.229, 22.969], [10.004, 0.763, 22.412], [1.215, 6.173, 16.493], [9.016, 2.358, 24.647], [6.629, 2.444, 17.166], [1.952, 5.597, 22.035], [4.572, 1.249, 23.094], [2.373, 7.136, 19.633], [9.778, 2.556, 19.627], [8.294, 0.887, 23.528], [0.692, 5.815, 19.722], [10.313, 9.242, 21.765], [8.418, 4.014, 23.742], [6.94, 1.46, 19.858], [1.627, 0.668, 20.347], [7.183, 9.631, 18.261], [2.575, 7.63, 22.825], [1.57, 9.561, 22.573], [3.745, 9.764, 16.877], [3.218, 1.599, 19.149], [0.939, 1.26, 11.12], [6.245, 1.29, 15.886], [8.502, 3.853, 13.368], [6.24, 9.212, 13.969], [4.226, 0.632, 20.739], [6.478, 4.897, 15.432], [9.145, 7.546, 13.832], [7.883, 9.914, 13.601], [5.803, 6.84, 11.754], [9.315, 10.211, 16.134], [1.683, 9.047, 14.415], [6.678, 8.792, 16.733], [10.309, 1.706, 14.232], [3.958, 6.365, 16.037], [5.629, 3.708, 14.442], [1.891, 3.138, 19.989], [8.147, 0.957, 15.657], [0.709, 4.133, 17.965], [3.19, 3.1, 17.669], [3.107, 8.574, 15.351]]}, "structure_after_r2SCAN": {"cell_angstrom": [10.5, 10.5, 30.0], "elements": "Si O O Si Si Si Si O O Si Si O Si O O O O O O Si O O Si O O O O Si O Si O Si O O O O O O Si O O O Si O Si O Si Si O Si O Si Si O O Si O O O O O O O Si O Si O O O O O O O O O O Hf O O O O O O Hf Hf O Hf Hf Hf Hf O Hf O O Hf Hf Hf O O O O O O Hf Hf O O O O O O O Hf O O Hf O O O O O Hf O Hf O O O O O O O Hf O Hf O Hf Hf O O O Hf O Hf Hf O Al O Al O O O O O Al Al Al O Ac Al O O Ac O O", "tags": "11100111110010101000110110011010100010101011100001110010100110110111010111121121121111111211121121112122112111212211122121112212122112112111221111111111111111111111", "positions_angstrom": [[3.654, 2.356, 16.259], [4.498, 4.777, 10.637], [10.268, 9.497, 12.215], [3.596, 3.694, 6.693], [5.059, 10.08, 8.513], [7.3, 6.928, 11.18], [2.462, 6.917, 12.232], [7.905, 3.531, 10.786], [2.342, 2.394, 13.055], [1.594, 1.602, 14.289], [6.963, 6.134, 8.28], [6.933, 4.547, 8.571], [10.189, 0.34, 11.256], [4.485, 0.013, 5.302], [5.721, 4.362, 13.002], [4.47, 0.942, 7.817], [6.188, 9.781, 15.675], [0.477, 1.61, 7.96], [4.698, 9.013, 7.365], [1.615, 8.083, 7.152], [3.614, 5.937, 12.908], [10.277, 5.859, 9.41], [4.222, 6.594, 6.646], [10.392, 4.174, 11.41], [8.252, 5.771, 11.919], [10.227, 4.294, 7.302], [6.672, 10.283, 8.679], [4.213, 9.428, 11.534], [3.488, 0.31, 11.889], [5.058, 1.201, 6.299], [5.349, 9.268, 12.651], [3.952, 9.093, 5.901], [9.879, 10.415, 9.736], [4.401, 7.62, 5.365], [2.312, 8.982, 5.943], [0.42, 6.954, 7.079], [0.464, 8.982, 15.624], [8.428, 6.353, 7.578], [4.314, 3.398, 9.787], [5.656, 6.439, 7.388], [9.05, 1.267, 11.916], [4.059, 3.789, 8.24], [2.553, 1.574, 11.663], [3.22, 2.506, 10.535], [7.142, 3.205, 9.432], [4.502, 2.638, 5.849], [7.608, 0.792, 7.78], [0.862, 3.185, 7.777], [8.03, 2.126, 8.652], [8.987, 8.716, 12.834], [2.116, 2.259, 15.7], [0.792, 4.923, 10.276], [9.959, 5.845, 7.818], [2.048, 3.235, 6.677], [8.041, 8.27, 11.578], [10.395, 0.1, 8.214], [7.044, 6.987, 9.617], [1.39, 3.783, 9.204], [3.802, 5.15, 6.044], [4.592, 9.599, 9.955], [1.611, 7.532, 13.441], [8.996, 0.065, 7.351], [8.625, 8.447, 16.326], [4.902, 5.376, 12.084], [0.916, 9.347, 7.953], [8.847, 4.212, 11.85], [5.712, 2.579, 9.826], [3.206, 8.146, 11.485], [6.688, 1.162, 6.464], [1.758, 5.94, 11.098], [2.917, 7.122, 7.561], [6.589, 7.354, 14.52], [3.019, 8.001, 18.205], [2.497, 0.12, 17.93], [2.017, 0.078, 14.15], [7.177, -0.166, 24.862], [5.911, 4.689, 19.964], [9.285, 3.355, 17.434], [9.106, 5.61, 23.221], [9.053, 5.662, 15.816], [4.337, 3.579, 15.431], [10.371, 3.57, 22.48], [7.551, 3.72, 19.35], [8.608, 1.591, 13.828], [8.762, 7.882, 19.33], [6.578, 5.65, 21.797], [8.483, 1.845, 18.589], [7.674, 4.598, 17.366], [0.613, 1.928, 21.442], [5.704, 5.41, 23.731], [9.536, 7.034, 21.058], [6.025, 1.825, 21.893], [4.965, 2.78, 20.355], [4.017, 9.001, 23.689], [6.331, 9.872, 20.027], [10.775, 5.522, 21.867], [8.043, 7.188, 22.515], [8.327, 6.273, 18.283], [9.799, 9.575, 20.157], [4.537, 1.016, 16.084], [7.089, 4.411, 24.705], [5.413, 7.899, 17.193], [0.809, 7.111, 22.985], [5.937, 9.452, 23.671], [0.965, 9.599, 18.911], [5.78, 5.189, 18.058], [7.85, 2.276, 22.772], [7.213, 8.116, 20.741], [3.804, 7.474, 21.283], [3.885, 5.104, 20.056], [2.428, 2.073, 22.606], [10.513, 7.95, 18.132], [3.181, 0.145, 22.434], [6.502, 7.481, 23.841], [5.028, -0.035, 18.531], [7.937, 5.914, 14.221], [1.403, 8.21, 20.379], [6.822, -0.134, 22.054], [5.062, 3.697, 22.708], [10.011, 0.269, 17.808], [3.95, 6.142, 24.233], [3.341, 3.722, 21.588], [6.606, 1.988, 14.412], [10.39, 7.104, 16.32], [8.985, 8.867, 23.132], [10.329, 0.402, 22.576], [1.476, 5.917, 16.638], [9.341, 1.997, 24.811], [6.908, 2.164, 17.274], [2.277, 5.236, 22.199], [4.897, 0.888, 23.258], [2.681, 6.819, 19.773], [10.082, 2.287, 19.812], [8.619, 0.526, 23.692], [1.018, 5.515, 19.898], [10.642, 8.883, 21.931], [8.743, 3.653, 23.906], [7.192, 1.145, 20.046], [1.922, 0.346, 20.513], [7.447, 9.258, 18.421], [2.9, 7.269, 22.989], [1.895, 9.2, 22.737], [4.053, 9.472, 17.023], [3.508, 1.262, 19.311], [1.108, 1.085, 11.166], [6.511, 1.067, 15.969], [8.582, 3.768, 13.386], [6.39, 9.05, 14.005], [4.533, 0.269, 20.896], [6.728, 4.728, 15.465], [9.294, 7.431, 13.768], [8.001, 9.797, 13.582], [5.86, 6.659, 11.829], [9.551, 9.985, 16.292], [1.873, 8.915, 14.519], [6.966, 8.586, 16.816], [10.5, 1.776, 14.292], [4.114, 6.159, 16.171], [5.829, 3.542, 14.513], [2.201, 2.804, 20.159], [8.43, 0.703, 15.68], [1.012, 3.817, 18.116], [3.441, 2.742, 17.818], [3.319, 8.462, 15.424]]}, "run_times": ["melt and quench of 2 cells with the learned potential PET-MAD, 64 runs (164 atoms): 2,962 to 7,570 s each on 4 vCPUs (AMD EPYC).", "r²SCAN relaxation, 128 runs (164 atoms): 256 to 1,338 s each on 16 vCPUs (AMD EPYC, Intel Xeon).", "HSE06 single point, 4 runs (164 atoms): 573 to 1,251 s each on 16 vCPUs (AMD EPYC, Intel Xeon)."]}